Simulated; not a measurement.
{"material": "amorphous SiO₂/largely crystalline HfO₂ with an oxide layer of C", "family": "dipole layers between amorphous silica and largely crystalline hafnia", "design": {"dopant": "C", "codopant": null, "share": 50}, "added_cations_1e14_per_cm2": {"C": 7.26}, "method": "Learned potentials made this structure. NEP89 quenched the two films, and PET-MAD relaxed them, and then, with every mass set to 25 u, melted the middle of the stack at 5000 K, held it at 3200 K for 4.5 ps, cooled it to 1400 K in 9 ps and then to 100 K, and relaxed it. r²SCAN at 500 eV (PAW, Γ point, dipole correction) then relaxed it for up to 12 steps, towards 0.12 eV/Å. Atoms tagged 0 stayed where the potentials put them, and those tagged 2 moved as one body. The undoped stacks' and crystalline oxides' values were calculated beforehand in the DFT code, with the same PAW files. A threshold shift is the vacuum step of a blank, which is the same stack with a layer of HfO₂, less this stack's. In trials with C alone, no chain of bonds joined the silica to the hafnia in 12 of 16 cells. The shift of such a cell is that of two separate faces with the oxide between them, and not of a bonded gate stack. About half of the carbon was free CO₂.", "check_against_measurements": "This method missed its check: for six elements, differences between mean shifts were 0.32 V off, where 0.25 was allowed and predicting no change gives 0.44. That supports a large change's direction, and not its size. The other quantities are unchecked. No measured shift was compared for C.", "limits": "There is no silicon channel, gate metal or fixed charge, and the layer was put at the interface by hand. The potentials have no explicit long-range electrostatics. PET-MAD's energies favour large dipoles more than r²SCAN's do, so it probably exaggerates differences between layers. The slab's free faces can set its gap. The melt's height is fixed by an assumed volume for each oxide, which the added thickness mostly repeats.", "note": "This is one small glass. Its step scatters from glass to glass by 0.6 to 1.2 V, depending on the layer, so only the mean of many is a prediction. A state's shares are as the DFT code divides it among the atoms, and another division would give other shares.", "zero_of_the_shifts": "The blank only adds HfO₂ to HfO₂, which should shift nothing, yet its vacuum step lies 0.26 ± 0.05 V from that of the stack with no layer, for an unknown cause. So the zero of these shifts is unsure by about that much, and those from the blank were mostly more negative than the measured ones.", "r2SCAN": {"vacuum_step_hafnia_less_silica_eV": -1.574, "slab_gap_eV": 4.21, "highest_filled_state_shares": {"Si": 0.0, "O": 0.94, "Hf": 0.06, "C": 0.0}, "lowest_empty_state_shares": {"Si": 0.0, "O": 0.39, "Hf": 0.6, "C": 0.0}, "threshold_shift_V": -0.401, "largest_force_left_eV_per_angstrom": 0.225, "dopants": {"C": {"effective_coordination_number": 2.24, "oxygen_bond_angstrom": 1.202, "share_of_its_oxygens_on_Si": 0.0, "share_of_its_oxygens_on_Hf": 0.42}}, "Si_O_Si_bridges": 47, "oxygens_on_one_Si": 2, "O_O_bonds": 0}, "structure_from_the_learned_potentials": {"cell_angstrom": [10.5, 10.5, 30.0], "elements": "Si Si O O O Si O Si Si O O Si O O Si O O O O O O Si O O Si Si Si Si O O O Si O O O O Si O Si O O O O O Si O O O Si O O Si O Si O O Si O O O Si O Si O O O O O Si O Si O O O O Hf O Hf O Hf O O Hf O Hf Hf O O Hf O O O Hf O Hf O Hf O O O Hf O Hf O Hf Hf O Hf O O O O O O O O O O O O Hf O O O O Hf Hf O O Hf O O O Hf Hf Hf O Hf O O Hf O O O O O C O O O C O O O O O O O C O C O C C C O O C", "tags": "011011000100011110110110101111011001110111111100100100111010000011000100212111112222122221121212211111221112212111212121221212121222212221112211111111111111111111111111", "positions_angstrom": [[5.265, 9.789, 6.119], [7.557, 5.767, 9.122], [1.303, 6.049, 13.555], [4.364, 3.748, 6.524], [8.649, 5.338, 10.248], [1.247, 4.802, 12.563], [2.082, 4.79, 7.175], [4.171, 7.804, 8.133], [0.012, 1.104, 6.846], [3.836, 9.818, 11.758], [4.382, 6.175, 7.852], [0.307, 8.926, 5.855], [2.952, 1.602, 7.329], [9.669, 1.514, 13.17], [9.478, 8.396, 11.307], [8.018, 3.484, 13.056], [6.66, 5.519, 12.18], [5.263, 8.869, 7.497], [9.693, 3.075, 10.97], [9.455, 9.951, 11.741], [6.665, 4.502, 8.645], [4.045, 8.277, 11.328], [1.795, 2.933, 9.065], [0.81, 10.486, 5.958], [10.363, 0.097, 12.93], [8.231, 9.89, 6.092], [1.59, 7.559, 13.051], [6.757, 6.979, 11.517], [2.736, 4.237, 12.43], [1.394, 0.273, 12.324], [0.596, 0.721, 8.344], [6.697, 3.904, 12.24], [0.174, 3.828, 13.263], [3.448, 6.298, 5.483], [4.139, 8.991, 5.193], [8.145, 7.692, 11.932], [2.773, 0.494, 11.496], [6.778, 3.12, 10.794], [2.056, 1.378, 8.662], [2.884, 7.451, 12.066], [9.416, 8.223, 9.685], [1.774, 8.389, 14.403], [6.619, 6.832, 9.9], [5.259, 3.495, 12.87], [10.018, 4.486, 10.225], [3.497, 1.858, 11.903], [1.498, 8.148, 5.064], [10.365, 4.466, 8.651], [9.485, 2.964, 12.592], [6.758, 9.815, 5.433], [2.825, 8.132, 7.274], [5.775, 3.476, 9.563], [8.307, 6.558, 7.944], [2.994, 7.885, 5.667], [3.993, 8.062, 9.713], [2.636, 0.517, 9.871], [3.965, 3.39, 11.882], [8.932, 0.849, 6.483], [0.332, 7.89, 12.041], [9.318, 9.075, 5.165], [3.603, 5.219, 6.744], [0.397, 2.699, 6.736], [4.455, 2.186, 7.131], [5.073, 0.924, 6.294], [4.424, 3.93, 10.385], [0.701, 5.19, 11.071], [5.297, 2.321, 8.53], [10.45, 8.149, 7.273], [1.056, 3.74, 7.844], [5.489, 7.873, 11.934], [9.045, 8.014, 8.102], [8.076, 9.159, 7.525], [2.152, 5.694, 24.877], [7.348, 9.917, 19.32], [9.148, 5.694, 24.873], [9.001, 8.526, 19.246], [9.065, 7.134, 20.873], [3.882, 5.948, 20.835], [9.711, 8.938, 17.403], [7.46, 0.776, 20.805], [9.141, 2.884, 24.933], [2.147, 0.443, 24.883], [0.399, 1.735, 24.511], [0.403, 0.482, 22.927], [0.275, 0.814, 20.926], [9.155, 9.573, 23.413], [9.153, 0.445, 24.884], [0.398, 3.208, 23.124], [3.9, 6.984, 24.509], [0.382, 6.715, 16.184], [0.408, 7.692, 19.422], [5.65, 8.134, 24.936], [7.514, 5.9, 20.761], [5.646, 0.443, 24.869], [2.164, 8.622, 19.634], [7.408, 0.476, 22.926], [2.151, 4.321, 23.405], [9.123, 4.716, 21.292], [1.315, 2.083, 18.11], [0.756, 4.816, 19.246], [5.46, 3.293, 19.716], [5.7, 9.805, 21.291], [9.145, 4.319, 23.407], [7.386, 5.73, 22.927], [0.326, 5.991, 20.763], [3.821, 0.754, 20.806], [8.618, 4.805, 15.724], [5.643, 4.324, 23.409], [2.152, 2.886, 24.934], [2.366, 8.327, 17.482], [2.15, 8.136, 24.935], [1.46, 4.667, 16.227], [3.821, 7.379, 18.869], [3.897, 2.121, 19.26], [7.404, 8.454, 23.124], [9.048, 3.282, 18.318], [5.645, 5.692, 24.887], [2.259, 7.119, 20.989], [3.888, 0.474, 22.922], [5.592, 9.216, 17.287], [5.651, 9.565, 23.406], [5.643, 2.884, 24.934], [2.24, 4.561, 21.316], [3.901, 8.45, 23.116], [9.143, 1.848, 20.905], [3.895, 1.734, 24.503], [2.169, 3.476, 19.532], [3.897, 3.198, 23.108], [7.328, 7.348, 19.103], [7.399, 6.983, 24.511], [0.403, 8.454, 23.114], [0.404, 5.731, 22.922], [7.393, 3.204, 23.114], [0.584, 9.053, 15.949], [0.403, 6.988, 24.505], [2.152, 9.572, 23.407], [3.904, 5.727, 22.925], [5.719, 8.642, 19.617], [1.982, 1.932, 20.881], [2.075, 9.878, 21.268], [7.396, 1.737, 24.505], [9.155, 8.134, 24.936], [3.892, 4.632, 19.285], [1.352, 0.307, 16.785], [5.63, 4.564, 21.269], [7.974, 7.887, 15.364], [7.064, 7.176, 15.272], [6.736, 0.634, 13.003], [3.946, 9.821, 19.428], [5.65, 1.822, 21.077], [7.969, 3.312, 18.808], [9.303, 9.794, 21.039], [3.67, 6.637, 16.711], [5.724, 9.583, 14.394], [5.574, 7.093, 20.906], [6.159, 6.459, 15.184], [10.238, 9.915, 14.395], [7.184, 2.242, 19.066], [5.292, 10.286, 16.913], [0.982, 0.056, 18.981], [7.709, 4.125, 15.953], [4.999, 0.838, 16.573], [3.301, 7.386, 17.556], [0.938, 5.687, 16.178], [6.227, 10.356, 13.687], [7.256, 4.434, 19.141], [6.795, 3.453, 16.196], [1.228, 0.845, 17.928]]}, "structure_after_r2SCAN": {"cell_angstrom": [10.5, 10.5, 30.0], "elements": "Si Si O O O Si O Si Si O O Si O O Si O O O O O O Si O O Si Si Si Si O O O Si O O O O Si O Si O O O O O Si O O O Si O O Si O Si O O Si O O O Si O Si O O O O O Si O Si O O O O Hf O Hf O Hf O O Hf O Hf Hf O O Hf O O O Hf O Hf O Hf O O O Hf O Hf O Hf Hf O Hf O O O O O O O O O O O O Hf O O O O Hf Hf O O Hf O O O Hf Hf Hf O Hf O O Hf O O O O O C O O O C O O O O O O O C O C O C C C O O C", "tags": "011011000100011110110110101111011001110111111100100100111010000011000100212111112222122221121212211111221112212111212121221212121222212221112211111111111111111111111111", "positions_angstrom": [[5.265, 9.789, 6.119], [7.554, 5.77, 9.118], [1.28, 5.979, 13.503], [4.364, 3.748, 6.524], [8.644, 5.347, 10.25], [1.248, 4.69, 12.559], [2.082, 4.79, 7.175], [4.171, 7.804, 8.133], [0.012, 1.104, 6.846], [3.602, 9.702, 11.811], [4.382, 6.175, 7.852], [0.307, 8.926, 5.855], [2.952, 1.602, 7.329], [9.432, 1.469, 13.084], [9.486, 8.352, 11.291], [8.024, 3.606, 13.038], [6.553, 5.558, 12.15], [5.263, 8.869, 7.497], [9.643, 3.057, 10.94], [9.474, 9.888, 11.755], [6.665, 4.502, 8.645], [4.006, 8.228, 11.3], [1.787, 2.928, 9.071], [0.81, 10.486, 5.958], [10.371, 0.195, 12.834], [8.231, 9.89, 6.092], [1.64, 7.433, 12.894], [6.727, 7.01, 11.49], [2.733, 4.117, 12.448], [1.306, 0.552, 12.125], [0.596, 0.721, 8.344], [6.683, 3.953, 12.223], [0.193, 3.686, 13.244], [3.448, 6.298, 5.483], [4.139, 8.991, 5.193], [8.145, 7.658, 11.919], [2.758, 0.51, 11.438], [6.792, 3.156, 10.79], [2.056, 1.378, 8.662], [2.918, 7.217, 11.909], [9.409, 8.216, 9.677], [1.976, 8.349, 14.146], [6.611, 6.845, 9.876], [5.284, 3.464, 12.881], [9.997, 4.468, 10.215], [3.631, 1.776, 11.873], [1.498, 8.148, 5.064], [10.365, 4.466, 8.651], [9.43, 2.951, 12.559], [6.758, 9.815, 5.433], [2.825, 8.132, 7.274], [5.779, 3.474, 9.559], [8.307, 6.558, 7.944], [2.994, 7.885, 5.667], [3.993, 8.099, 9.691], [2.712, 0.511, 9.818], [3.999, 3.336, 11.887], [8.932, 0.849, 6.483], [0.369, 7.821, 11.942], [9.318, 9.075, 5.165], [3.603, 5.219, 6.744], [0.397, 2.699, 6.736], [4.455, 2.186, 7.131], [5.073, 0.924, 6.294], [4.429, 3.916, 10.398], [0.702, 5.107, 11.078], [5.297, 2.321, 8.53], [10.45, 8.149, 7.273], [1.056, 3.74, 7.844], [5.489, 7.961, 11.889], [9.045, 8.014, 8.102], [8.076, 9.159, 7.525], [2.847, 6.125, 24.408], [8.0, 10.337, 18.874], [9.843, 6.125, 24.405], [9.619, 8.934, 18.905], [9.716, 7.554, 20.488], [4.567, 6.344, 20.359], [10.192, 9.177, 17.039], [8.182, 1.221, 20.335], [9.836, 3.316, 24.464], [2.842, 0.875, 24.414], [1.094, 2.167, 24.042], [1.098, 0.913, 22.459], [0.977, 1.262, 20.469], [9.849, 10.004, 22.945], [9.848, 0.876, 24.416], [1.093, 3.639, 22.656], [4.595, 7.415, 24.041], [0.901, 6.829, 16.24], [1.06, 8.149, 19.079], [6.344, 8.565, 24.468], [8.181, 6.3, 20.305], [6.34, 0.874, 24.401], [2.836, 9.025, 19.219], [8.102, 0.908, 22.458], [2.846, 4.752, 22.937], [9.823, 5.136, 20.818], [1.929, 2.415, 17.726], [1.473, 5.273, 18.782], [6.162, 3.7, 19.208], [6.349, 10.24, 20.822], [9.84, 4.75, 22.939], [8.081, 6.161, 22.458], [1.008, 6.418, 20.317], [4.527, 1.169, 20.333], [8.772, 5.372, 15.312], [6.338, 4.755, 22.941], [2.847, 3.317, 24.465], [2.962, 8.67, 17.063], [2.845, 8.567, 24.466], [1.896, 4.747, 15.977], [4.465, 7.746, 18.412], [4.583, 2.525, 18.794], [8.099, 8.885, 22.656], [9.716, 3.76, 17.715], [6.34, 6.123, 24.419], [2.966, 7.539, 20.562], [4.583, 0.906, 22.453], [6.219, 9.543, 16.814], [6.345, 9.996, 22.937], [6.337, 3.315, 24.465], [2.933, 4.966, 20.84], [4.596, 8.882, 22.648], [9.858, 2.305, 20.369], [4.59, 2.166, 24.034], [2.855, 3.891, 19.05], [4.592, 3.629, 22.64], [7.976, 7.745, 18.699], [8.094, 7.414, 24.042], [1.098, 8.885, 22.646], [1.099, 6.162, 22.454], [8.087, 3.635, 22.646], [1.122, 9.267, 15.724], [1.098, 7.419, 24.036], [2.846, 10.003, 22.939], [4.599, 6.158, 22.457], [6.375, 9.055, 19.17], [2.67, 2.36, 20.424], [2.777, 10.314, 20.812], [8.09, 2.169, 24.037], [9.85, 8.565, 24.468], [4.58, 5.028, 18.81], [1.874, 0.642, 16.379], [6.327, 4.976, 20.779], [8.328, 8.494, 14.833], [7.409, 7.787, 14.803], [6.549, 0.562, 12.032], [4.611, 10.232, 18.95], [6.363, 2.25, 20.576], [8.674, 3.751, 18.283], [9.932, 10.267, 20.648], [4.08, 6.834, 16.348], [5.811, 9.999, 13.961], [6.222, 7.522, 20.464], [6.486, 7.083, 14.779], [10.587, 10.101, 14.3], [7.915, 2.666, 18.557], [5.956, 10.647, 16.502], [1.533, 0.388, 18.57], [7.857, 4.758, 15.663], [5.71, 1.231, 16.218], [3.85, 7.676, 17.151], [1.408, 5.784, 16.096], [6.178, 10.528, 12.99], [7.973, 4.858, 18.682], [6.94, 4.143, 16.033], [1.792, 1.186, 17.514]]}, "run_times": ["melt and quench of 2 cells with the learned potential PET-MAD, 64 runs (168 atoms): 2,936 to 5,599 s each on 4 vCPUs (AMD EPYC).", "r²SCAN relaxation, 125 runs (168 atoms): 223 to 1,000 s each on 16 vCPUs (AMD EPYC, Intel Xeon).", "HSE06 single point, 3 runs (168 atoms): 396 to 629 s each on 16 vCPUs (AMD EPYC).", "r²SCAN relaxation (168 atoms): 431 s on 16 vCPUs (AMD EPYC)."]}